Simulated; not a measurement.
{"formula": "La2Ni3Ru", "space_group": "R-3m", "property": "surface energy and work function", "of": {"face": "(0 0 0 1)", "terminations": ["Ru, with La at 0.56 Å beneath it as cut", "La, with 3 Ni at 1.64 Å beneath it as cut"]}, "method": {"name": "r²SCAN on a slab", "program": "dft", "known_error": "In our r²SCAN tests, work functions were 0.2 eV too low on average and up to 0.7 (37 faces of 16 crystals), and five elements' mean surface energies within 21% of measurement; compounds' are untested."}, "notes": ["The slab has no spin, so any moment that Ni would take up at the face is left out.", "The surface stress is rough: in our test on one face of a metal, it went from 0.8 to 1.9 N/m with the mesh and the thickness.", "The cut breaks 26.2 La–Ni (3.13 Å), 13.1 La–La (3.17 Å), 13.1 La–Ru (3.02 Å) and 13.1 Ni–Ru (2.65 Å) bonds per nm², for the two new faces together.", "The slab's two sides differ, so its energy and stress are their means, and any pair of numbers is in the order of the terminations.", "The slab is bare and stoichiometric. A learned potential (PET-OMat) chose its cut and starting positions, from which r²SCAN relaxed it, with its middle held. A reconstruction may have been missed, and no other thickness was tried."], "caution": "Some of these results are doubtful; see the notes after them.", "values": {"mean_surface_energy_J_per_m2": 1.47, "work_function_eV": [3.05, 2.27], "mean_tensile_surface_stress_averaged_over_directions_N_per_m": 3.8, "outer_atoms_move_out_from_slab_middle_A": [{"Ru": -0.31}, {"La": -0.18}]}, "structure": {"cell": {"a": 5.142, "c": 13.176}, "sites": [["La", "6c", 0, 0, 0.3755], ["Ni", "9d", 0.5, 0, 0.5], ["Ru", "3a", 0, 0, 0]], "relaxed_in": "r²SCAN", "starting_structure": "a guess, made by putting other elements into another crystal's structure, and relaxing or resizing it with learned potentials", "slab": {"atoms": 24, "thickness_A": 17.6, "surface_cell": {"a": 5.14, "b": 5.14, "gamma": 120.0}}}, "ground_state": {"method": "r²SCAN", "program": "dft", "energy_above_hull_meV_per_atom": 11, "magnetic_order": "none"}, "notes_on_the_results": {"notes": ["Another cut of this face, which the learned potential puts about as low or lower, wasn't calculated to the end or failed a check."]}, "run_times": {"this_property": ["The learned potential PET-OMat, first guess at the structure, which DFT may not use (6 atoms): 9 s on 4 vCPUs (AMD EPYC).", "The learned potential PET-OMat, screening and relaxations of candidate slabs, 3 runs (at most 112 atoms): from 46 s (1 face) to 5.5 min (12 faces) on 16 vCPUs (Intel Xeon), summing to 7.2 min.", "r²SCAN relaxation in a fixed cell, 7 runs (cell with vacuum): from 30 s (24 atoms, 64 k-points, 5 steps) to 4.7 min (48 atoms, 40 k-points, 10 steps) on 16 vCPUs, summing to 17 min.", "r²SCAN single point, 11 runs: from 30 s (24 atoms, 121 k-points, cell with vacuum) to 2.3 min (48 atoms, 77 k-points, cell with vacuum) on 16 vCPUs (AMD EPYC), summing to 14 min.", "r²SCAN single point, 3 runs (6 atoms): from 50 s (1,815 k-points) to 2.6 min (2,178 k-points) on 4 vCPUs, summing to 5.0 min.", "Together these used 11 vCPU-hours.", "These runs were for 7 cuts of its faces together."]}}